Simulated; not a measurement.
{"material": "monolayer phosphorene on Cu(110)", "family": "contacts to monolayer semiconductors", "design": {"channel": "phosphorene", "contact": "Cu", "face": "(110)"}, "system": "monolayer phosphorene on Cu(110)", "channel": "phosphorene", "contact": "Cu", "contact_structure": "fcc", "contact_face": "(110)", "method": "One unstrained sheet on a slab of the contact, relaxed in r²SCAN+rVV10 by our DFT code, with 0.1 eV of Gaussian smearing, from a structure that the learned potential PET-MAD had chosen and relaxed. The Fermi level and the electrostatic potential are from r²SCAN+rVV10 single points in our DFT code. The work of separation is from r²SCAN+rVV10 single points on the whole and its two parts, in our DFT code. The free sheet's HSE06 band edges, from our DFT code, with corrections for spin–orbit coupling and the k-mesh from r²SCAN+rVV10 in VASP 6.6.1 (our patched build), are placed by the electrostatic potential at the sheet's innermost atoms. The values are the cells' weighted mean. The sheet can shift the work function even of this contact's underside, so that is taken from a single point on each bare slab, with the contact's atoms left in place, in r²SCAN+rVV10 in our DFT code. The change in the vacuum level is counted from that bare underside too, so it includes any change that the sheet makes by moving the contact's top atoms.", "check_against_measurements": {"summary": "Against published spectra of 18 monolayers on clean conductors (such as those of Bruix et al.), hole barriers were 0.20 eV off (root mean square, and 0.64 at worst), and the change from one channel to another 0.13 eV off, while three monolayer transistors' electron barriers (Xing et al. and Liu et al.) were 0.16 to 0.63 eV under the calculated ones. The change from one contact to another is much less sure: in those spectra it was 0.23 eV off, no better than predicting no change (0.20), and in devices, mostly of thicker flakes that were calculated as one sheet, it was 0.34 eV off against 0.42, a gain that rests on one laboratory's series, with only 5 of 14 large calculated changes measured at half their size or more. One more measured contact gave no result, as its relaxation didn't settle. A later comparison, with one spectrum each of MoSSe, WSSe, PtTe₂, phosphorene, arsenene and PbI₂ (such as that of Sakano et al.), was worse: their hole barriers were 0.38 eV off (0.73 for phosphorene), and a change of channel 0.41 eV, against 0.73 for predicting none. Beyond those, only the dichalcogenides of Mo and W, PtSe₂, InSe and GaSe were compared. The other properties, the metallic compounds and most of the other contacts weren't.", "properties": {"electron barrier": {"bar": "missed, with an error of 0.23 eV in a change of contact in spectra, against 0.20 for predicting no change, though it met the bar in devices and, over all the spectra, for a change of channel", "least_change_taken_as_resolved": "0.45 eV"}, "hole barrier": {"bar": "missed, with an error of 0.23 eV in a change of contact in spectra, against 0.20 for predicting no change, though it met the bar in devices and, over all the spectra, for a change of channel", "least_change_taken_as_resolved": "0.45 eV"}}, "failed": {"a barrier's change between two contacts, against spectra": "an error in a change of 0.23 eV, against a bar of 0.40 and 0.20 for predicting no change, though it beat that against devices"}}, "limits": "This is an ideal, clean and static contact to an undoped sheet, unlike a metal that is evaporated straight onto one. The free sheet's edges are moved rigidly, which leaves out the contact's screening of the gap and the mixing of their states. Barriers read from transistors can be far lower. Only pure Fe, Co and Ni have spin, and no charge density wave is looked for, though a contact's free top layer can relax into one. A thin slab's work function and the change in its vacuum level swing with its thickness, and the sheet can settle differently on each slab. Here the two slabs' changes are 0.08 eV apart (1.7% of the work function).", "caution": "Some of these results are doubtful; see the notes after them.", "definitions": "The electron barrier is the sheet's conduction edge less the Fermi level, and the hole barrier the Fermi level less its valence edge. The spacing is between the two facing planes of atoms. The work of separation parts the two without letting either relax.", "free_sheet": {"structure": "black phosphorus", "lattice_A": [3.287, 4.587], "ionisation_energy_eV": 5.432, "electron_affinity_eV": 3.915}, "values": {"electron_barrier_eV": 0.432, "hole_barrier_eV": 1.086, "work_function_of_slab_underside_eV": 4.459, "vacuum_level_change_on_adding_sheet_eV": 0.068, "rigid_work_of_separation_J_per_m2": 1.842, "spacing_between_outer_planes_A": 1.97}, "cells": [{"contact_thickness": "7 planes", "contact_strains": [0.0221, -0.0324], "area_A2": 150.74, "weight": 0.5, "values": {"electron_barrier_eV": 0.41, "hole_barrier_eV": 1.107, "work_function_of_slab_underside_eV": 4.385, "vacuum_level_change_on_adding_sheet_eV": 0.107, "rigid_work_of_separation_J_per_m2": 1.816, "spacing_between_outer_planes_A": 1.97}, "largest_force_eV_per_A": 0.037, "structure_from_learned_potential": {"cell_A": [[-9.86, 4.587, 0.0], [-3.287, -13.76, 0.0], [0.0, 0.0, 25.974]], "symbols": ["P", "P", "P", "P", "P", "P", "P", "P", "P", "P", "P", "P", "P", "P", "P", "P", "P", "P", "P", "P", "P", "P", "P", "P", "P", "P", "P", "P", "P", "P", "P", "P", "P", "P", "P", "P", "P", "P", "P", "P", "Cu", "Cu", "Cu", "Cu", "Cu", "Cu", "Cu", "Cu", "Cu", "Cu", "Cu", "Cu", "Cu", "Cu", "Cu", "Cu", "Cu", "Cu", "Cu", "Cu", "Cu", "Cu", "Cu", "Cu", "Cu", "Cu", "Cu", "Cu", "Cu", "Cu", "Cu", "Cu", "Cu", "Cu", "Cu", "Cu", "Cu", "Cu", "Cu", "Cu", "Cu", "Cu", "Cu", "Cu", "Cu", "Cu", "Cu", "Cu", "Cu", "Cu", "Cu", "Cu", "Cu", "Cu", "Cu", "Cu", "Cu", "Cu", "Cu", "Cu", "Cu", "Cu", "Cu", "Cu", "Cu", "Cu", "Cu", "Cu", "Cu", "Cu", "Cu", "Cu", "Cu", "Cu", "Cu", "Cu", "Cu", "Cu", "Cu", "Cu", "Cu", "Cu", "Cu", "Cu", "Cu", "Cu", "Cu", "Cu", "Cu", "Cu", "Cu", "Cu", "Cu", "Cu", "Cu", "Cu", "Cu", "Cu", "Cu", "Cu", "Cu", "Cu", "Cu", "Cu", "Cu", "Cu", "Cu", "Cu", "Cu", "Cu", "Cu", "Cu", "Cu", "Cu", "Cu", "Cu", "Cu", "Cu", "Cu"], "positions_A": [[-17.38, -8.109, 18.646], [-15.794, -6.614, 18.66], [-15.806, -5.448, 16.681], [-17.521, -4.085, 16.897], [-17.484, -3.208, 18.974], [-15.827, -1.78, 18.733], [-15.842, -1.104, 16.518], [-17.46, 0.399, 16.511], [-17.452, 1.122, 18.665], [-15.758, 2.521, 18.681], [-15.75, 3.233, 16.528], [-17.39, 4.729, 16.544], [-14.133, -8.004, 18.612], [-12.545, -6.525, 18.682], [-12.554, -5.481, 16.628], [-14.171, -3.989, 16.772], [-14.174, -3.24, 18.885], [-12.491, -1.831, 18.702], [-12.529, -1.132, 16.513], [-14.153, 0.378, 16.488], [-14.134, 1.048, 18.661], [-12.461, 2.463, 18.771], [-12.469, 3.199, 16.628], [-14.09, 4.712, 16.54], [-10.881, -7.919, 18.776], [-9.304, -6.41, 18.752], [-9.241, -5.669, 16.557], [-10.841, -4.095, 16.606], [-10.882, -3.34, 18.752], [-9.191, -1.954, 18.666], [-9.228, -1.278, 16.507], [-10.827, 0.284, 16.521], [-10.826, 0.992, 18.708], [-9.177, 2.432, 18.832], [-9.168, 3.223, 16.711], [-10.833, 4.68, 16.551], [-7.513, 0.997, 18.705], [-5.895, 2.457, 18.698], [-5.879, 3.49, 16.635], [-7.634, 4.798, 16.706], [-0.04, 0.129, 14.48], [-2.531, 0.37, 14.56], [-2.742, -2.975, 14.862], [-2.913, -6.79, 14.56], [-3.018, -10.407, 14.482], [-5.02, 0.645, 14.505], [-5.24, -2.865, 14.764], [-5.496, -6.549, 14.521], [-5.593, -10.112, 14.492], [-7.571, 0.906, 14.488], [-7.741, -2.774, 14.705], [-7.952, -7.176, 15.211], [-8.145, -9.763, 14.518], [-10.126, 1.182, 14.572], [-10.25, -2.586, 14.819], [-10.258, -6.071, 14.534], [-10.648, -9.325, 14.472], [-11.755, -7.546, 13.213], [-4.458, -11.867, 13.208], [-1.386, -1.602, 13.28], [-1.559, -5.12, 13.32], [-11.577, -4.056, 13.318], [-6.974, -11.594, 13.218], [-3.885, -1.346, 13.284], [-4.063, -4.789, 13.368], [-4.24, -8.392, 13.303], [-6.213, 2.449, 13.246], [-6.403, -1.1, 13.327], [-6.576, -4.575, 13.319], [-6.749, -8.143, 13.258], [-8.733, 2.735, 13.29], [-8.924, -0.864, 13.36], [-9.084, -4.3, 13.269], [-9.216, -7.83, 13.216], [-10.44, -5.936, 12.035], [-3.093, -10.252, 12.035], [-9.86, 4.586, 12.035], [-10.053, 1.079, 12.035], [-10.247, -2.428, 12.035], [-5.607, -9.982, 12.035], [-2.513, 0.27, 12.035], [-2.707, -3.238, 12.035], [-2.9, -6.745, 12.035], [-8.12, -9.713, 12.035], [-5.027, 0.54, 12.035], [-5.22, -2.968, 12.035], [-5.413, -6.475, 12.035], [-10.633, -9.443, 12.035], [-7.54, 0.809, 12.035], [-7.733, -2.698, 12.035], [-7.927, -6.205, 12.035], [-9.087, -4.317, 10.735], [-11.6, -4.047, 10.735], [-11.793, -7.554, 10.735], [-8.7, 2.698, 10.735], [-8.893, -0.809, 10.735], [-4.253, -8.364, 10.735], [-4.447, -11.871, 10.735], [-1.353, -1.619, 10.735], [-1.547, -5.126, 10.735], [-6.767, -8.094, 10.735], [-6.96, -11.601, 10.735], [-3.867, -1.349, 10.735], [-4.06, -4.856, 10.735], [-9.28, -7.824, 10.735], [-6.187, 2.428, 10.735], [-6.38, -1.079, 10.735], [-6.573, -4.586, 10.735], [-7.733, -2.698, 9.485], [-10.247, -2.428, 9.485], [-10.44, -5.936, 9.485], [-10.633, -9.443, 9.485], [-7.54, 0.809, 9.485], [-2.9, -6.745, 9.485], [-3.093, -10.252, 9.485], [-9.86, 4.586, 9.485], [-10.053, 1.079, 9.485], [-5.413, -6.475, 9.485], [-5.607, -9.982, 9.485], [-2.513, 0.27, 9.485], [-2.707, -3.238, 9.485], [-7.927, -6.205, 9.485], [-8.12, -9.713, 9.485], [-5.027, 0.54, 9.485], [-5.22, -2.968, 9.485], [-6.38, -1.079, 8.163], [-8.893, -0.809, 8.163], [-9.087, -4.317, 8.163], [-9.28, -7.824, 8.163], [-6.187, 2.428, 8.163], [-1.547, -5.126, 8.163], [-11.6, -4.047, 8.163], [-11.793, -7.554, 8.163], [-8.7, 2.698, 8.163], [-4.06, -4.856, 8.163], [-4.253, -8.364, 8.163], [-4.447, -11.871, 8.163], [-1.353, -1.619, 8.163], [-6.573, -4.586, 8.163], [-6.767, -8.094, 8.163], [-6.96, -11.601, 8.163], [-3.867, -1.349, 8.163], [-5.027, 0.54, 7.0], [-7.54, 0.809, 7.0], [-7.733, -2.698, 7.0], [-7.927, -6.205, 7.0], [-8.12, -9.713, 7.0], [-10.053, 1.079, 7.0], [-10.247, -2.428, 7.0], [-10.44, -5.936, 7.0], [-10.633, -9.443, 7.0], [-2.707, -3.238, 7.0], [-2.9, -6.745, 7.0], [-3.093, -10.252, 7.0], [0.0, 0.0, 7.0], [-5.22, -2.968, 7.0], [-5.413, -6.475, 7.0], [-5.607, -9.982, 7.0], [-2.513, 0.27, 7.0]]}, "structure_after_dft": {"cell_A": [[-9.86, 4.587, 0.0], [-3.287, -13.76, 0.0], [0.0, 0.0, 25.974]], "symbols": ["P", "P", "P", "P", "P", "P", "P", "P", "P", "P", "P", "P", "P", "P", "P", "P", "P", "P", "P", "P", "P", "P", "P", "P", "P", "P", "P", "P", "P", "P", "P", "P", "P", "P", "P", "P", "P", "P", "P", "P", "Cu", "Cu", "Cu", "Cu", "Cu", "Cu", "Cu", "Cu", "Cu", "Cu", "Cu", "Cu", "Cu", "Cu", "Cu", "Cu", "Cu", "Cu", "Cu", "Cu", "Cu", "Cu", "Cu", "Cu", "Cu", "Cu", "Cu", "Cu", "Cu", "Cu", "Cu", "Cu", "Cu", "Cu", "Cu", "Cu", "Cu", "Cu", "Cu", "Cu", "Cu", "Cu", "Cu", "Cu", "Cu", "Cu", "Cu", "Cu", "Cu", "Cu", "Cu", "Cu", "Cu", "Cu", "Cu", "Cu", "Cu", "Cu", "Cu", "Cu", "Cu", "Cu", "Cu", "Cu", "Cu", "Cu", "Cu", "Cu", "Cu", "Cu", "Cu", "Cu", "Cu", "Cu", "Cu", "Cu", "Cu", "Cu", "Cu", "Cu", "Cu", "Cu", "Cu", "Cu", "Cu", "Cu", "Cu", "Cu", "Cu", "Cu", "Cu", "Cu", "Cu", "Cu", "Cu", "Cu", "Cu", "Cu", "Cu", "Cu", "Cu", "Cu", "Cu", "Cu", "Cu", "Cu", "Cu", "Cu", "Cu", "Cu", "Cu", "Cu", "Cu", "Cu", "Cu", "Cu", "Cu", "Cu", "Cu"], "positions_A": [[-17.525, -8.024, 18.81], [-15.928, -6.499, 18.867], [-15.925, -5.588, 16.736], [-17.643, -4.208, 16.864], [-17.62, -3.31, 18.967], [-16.02, -1.828, 18.622], [-16.125, -1.3, 16.435], [-17.565, 0.385, 16.44], [-17.541, 1.143, 18.587], [-15.887, 2.601, 18.626], [-15.842, 3.35, 16.497], [-17.511, 4.841, 16.524], [-14.23, -7.877, 18.841], [-12.628, -6.384, 18.809], [-12.68, -5.517, 16.632], [-14.33, -4.045, 16.683], [-14.302, -3.208, 18.775], [-12.648, -1.754, 18.618], [-12.662, -1.013, 16.437], [-14.139, 0.639, 16.395], [-14.182, 1.215, 18.556], [-12.559, 2.684, 18.85], [-12.534, 3.507, 16.714], [-14.234, 4.933, 16.639], [-11.01, -7.86, 18.876], [-9.371, -6.416, 18.766], [-9.362, -5.68, 16.542], [-10.985, -4.08, 16.576], [-11.037, -3.274, 18.682], [-9.296, -1.931, 18.62], [-9.351, -1.191, 16.49], [-10.968, 0.434, 16.481], [-10.982, 1.16, 18.68], [-9.304, 2.554, 18.812], [-9.319, 3.478, 16.679], [-10.928, 5.022, 16.645], [-7.697, 1.059, 18.724], [-6.077, 2.534, 18.848], [-6.072, 3.446, 16.714], [-7.696, 4.952, 16.738], [-0.017, 0.011, 14.497], [-2.51, 0.251, 14.519], [-2.749, -2.692, 15.079], [-2.914, -6.763, 14.551], [-3.012, -10.386, 14.449], [-5.02, 0.618, 14.481], [-5.3, -2.784, 14.741], [-5.422, -6.556, 14.494], [-5.6, -10.056, 14.499], [-7.603, 0.92, 14.443], [-7.777, -2.764, 14.69], [-7.87, -7.187, 15.271], [-8.136, -9.709, 14.528], [-10.172, 1.195, 14.518], [-10.282, -2.567, 14.849], [-10.248, -6.07, 14.488], [-10.638, -9.37, 14.489], [-11.759, -7.574, 13.226], [-4.453, -11.893, 13.238], [-1.405, -1.614, 13.241], [-1.557, -5.136, 13.289], [-11.561, -4.047, 13.32], [-6.959, -11.594, 13.238], [-3.897, -1.353, 13.256], [-4.066, -4.767, 13.36], [-4.224, -8.402, 13.289], [-6.192, 2.461, 13.248], [-6.421, -1.081, 13.309], [-6.575, -4.567, 13.31], [-6.743, -8.131, 13.236], [-8.731, 2.736, 13.254], [-8.942, -0.87, 13.369], [-9.084, -4.291, 13.255], [-9.207, -7.838, 13.23], [-10.44, -5.936, 12.027], [-3.093, -10.252, 12.027], [-9.86, 4.586, 12.027], [-10.053, 1.079, 12.027], [-10.247, -2.428, 12.027], [-5.607, -9.982, 12.027], [-2.513, 0.27, 12.027], [-2.707, -3.238, 12.027], [-2.9, -6.745, 12.027], [-8.12, -9.713, 12.027], [-5.027, 0.54, 12.027], [-5.22, -2.968, 12.027], [-5.413, -6.475, 12.027], [-10.633, -9.443, 12.027], [-7.54, 0.809, 12.027], [-7.733, -2.698, 12.027], [-7.927, -6.205, 12.027], [-9.087, -4.317, 10.732], [-11.6, -4.047, 10.732], [-11.793, -7.554, 10.732], [-8.7, 2.698, 10.732], [-8.893, -0.809, 10.732], [-4.253, -8.364, 10.732], [-4.447, -11.871, 10.732], [-1.353, -1.619, 10.732], [-1.547, -5.126, 10.732], [-6.767, -8.094, 10.732], [-6.96, -11.601, 10.732], [-3.867, -1.349, 10.732], [-4.06, -4.856, 10.732], [-9.28, -7.824, 10.732], [-6.187, 2.428, 10.732], [-6.38, -1.079, 10.732], [-6.573, -4.586, 10.732], [-7.733, -2.698, 9.486], [-10.247, -2.428, 9.486], [-10.44, -5.936, 9.486], [-10.633, -9.443, 9.486], [-7.54, 0.809, 9.486], [-2.9, -6.745, 9.486], [-3.093, -10.252, 9.486], [-9.86, 4.586, 9.486], [-10.053, 1.079, 9.486], [-5.413, -6.475, 9.486], [-5.607, -9.982, 9.486], [-2.513, 0.27, 9.486], [-2.707, -3.238, 9.486], [-7.927, -6.205, 9.486], [-8.12, -9.713, 9.486], [-5.027, 0.54, 9.486], [-5.22, -2.968, 9.486], [-6.38, -1.079, 8.166], [-8.893, -0.809, 8.166], [-9.087, -4.317, 8.166], [-9.28, -7.824, 8.166], [-6.187, 2.428, 8.166], [-1.547, -5.126, 8.166], [-11.6, -4.047, 8.166], [-11.793, -7.554, 8.166], [-8.7, 2.698, 8.166], [-4.06, -4.856, 8.166], [-4.253, -8.364, 8.166], [-4.447, -11.871, 8.166], [-1.353, -1.619, 8.166], [-6.573, -4.586, 8.166], [-6.767, -8.094, 8.166], [-6.96, -11.601, 8.166], [-3.867, -1.349, 8.166], [-5.027, 0.54, 7.006], [-7.54, 0.809, 7.006], [-7.733, -2.698, 7.006], [-7.927, -6.205, 7.006], [-8.12, -9.713, 7.006], [-10.053, 1.079, 7.006], [-10.247, -2.428, 7.006], [-10.44, -5.936, 7.006], [-10.633, -9.443, 7.006], [-2.707, -3.238, 7.006], [-2.9, -6.745, 7.006], [-3.093, -10.252, 7.006], [0.0, 0.0, 7.006], [-5.22, -2.968, 7.006], [-5.413, -6.475, 7.006], [-5.607, -9.982, 7.006], [-2.513, 0.27, 7.006]]}}, {"contact_thickness": "8 planes", "contact_strains": [0.0221, -0.0324], "area_A2": 150.74, "weight": 0.5, "values": {"electron_barrier_eV": 0.453, "hole_barrier_eV": 1.064, "work_function_of_slab_underside_eV": 4.534, "vacuum_level_change_on_adding_sheet_eV": 0.029, "rigid_work_of_separation_J_per_m2": 1.868, "spacing_between_outer_planes_A": 1.97}, "largest_force_eV_per_A": 0.015, "structure_from_learned_potential": {"cell_A": [[-9.86, 4.587, 0.0], [-3.287, -13.76, 0.0], [0.0, 0.0, 27.251]], "symbols": ["P", "P", "P", "P", "P", "P", "P", "P", "P", "P", "P", "P", "P", "P", "P", "P", "P", "P", "P", "P", "P", "P", "P", "P", "P", "P", "P", "P", "P", "P", "P", "P", "P", "P", "P", "P", "P", "P", "P", "P", "Cu", "Cu", "Cu", "Cu", "Cu", "Cu", "Cu", "Cu", "Cu", "Cu", "Cu", "Cu", "Cu", "Cu", "Cu", "Cu", "Cu", "Cu", "Cu", "Cu", "Cu", "Cu", "Cu", "Cu", "Cu", "Cu", "Cu", "Cu", "Cu", "Cu", "Cu", "Cu", "Cu", "Cu", "Cu", "Cu", "Cu", "Cu", "Cu", "Cu", "Cu", "Cu", "Cu", "Cu", "Cu", "Cu", "Cu", "Cu", "Cu", "Cu", "Cu", "Cu", "Cu", "Cu", "Cu", "Cu", "Cu", "Cu", "Cu", "Cu", "Cu", "Cu", "Cu", "Cu", "Cu", "Cu", "Cu", "Cu", "Cu", "Cu", "Cu", "Cu", "Cu", "Cu", "Cu", "Cu", "Cu", "Cu", "Cu", "Cu", "Cu", "Cu", "Cu", "Cu", "Cu", "Cu", "Cu", "Cu", "Cu", "Cu", "Cu", "Cu", "Cu", "Cu", "Cu", "Cu", "Cu", "Cu", "Cu", "Cu", "Cu", "Cu", "Cu", "Cu", "Cu", "Cu", "Cu", "Cu", "Cu", "Cu", "Cu", "Cu", "Cu", "Cu", "Cu", "Cu", "Cu", "Cu", "Cu", "Cu", "Cu", "Cu", "Cu", "Cu", "Cu", "Cu", "Cu", "Cu", "Cu", "Cu", "Cu", "Cu", "Cu", "Cu", "Cu", "Cu"], "positions_A": [[-23.035, -18.092, 19.936], [-21.444, -16.601, 19.94], [-21.459, -15.434, 17.96], [-23.172, -14.067, 18.173], [-23.137, -13.192, 20.251], [-21.481, -11.764, 20.018], [-21.499, -11.084, 17.807], [-23.113, -9.577, 17.805], [-23.11, -8.857, 19.962], [-21.416, -7.457, 19.971], [-21.408, -6.754, 17.816], [-23.044, -5.251, 17.832], [-19.784, -17.988, 19.881], [-18.198, -16.506, 19.96], [-18.204, -15.455, 17.912], [-19.827, -13.97, 18.048], [-19.829, -13.223, 20.163], [-18.147, -11.812, 19.986], [-18.184, -11.106, 17.799], [-19.81, -9.601, 17.786], [-19.789, -8.927, 19.959], [-18.117, -7.507, 20.064], [-18.124, -6.781, 17.918], [-19.749, -5.275, 17.832], [-16.534, -17.902, 20.05], [-14.956, -16.395, 20.028], [-14.891, -15.645, 17.836], [-16.491, -14.069, 17.887], [-16.538, -13.322, 20.035], [-14.85, -11.932, 19.969], [-14.888, -11.249, 17.811], [-16.485, -9.686, 17.814], [-16.483, -8.978, 19.999], [-14.83, -7.542, 20.112], [-14.822, -6.761, 17.985], [-16.487, -5.3, 17.822], [-13.168, -8.979, 19.992], [-11.547, -7.522, 19.989], [-11.529, -6.496, 17.917], [-13.286, -5.187, 17.979], [-0.034, 0.098, 15.774], [-2.586, 0.376, 15.869], [-2.714, -3.379, 16.102], [-2.726, -6.885, 15.811], [-3.105, -10.138, 15.752], [-5.059, 0.81, 16.152], [-5.238, -3.005, 15.841], [-5.343, -6.633, 15.763], [-5.642, -9.861, 15.766], [-7.559, 0.909, 16.047], [-7.821, -2.766, 15.813], [-7.914, -6.335, 15.777], [-8.129, -9.616, 15.842], [-10.06, 1.002, 15.987], [-10.276, -3.383, 16.492], [-10.464, -5.985, 15.804], [-10.622, -9.334, 15.787], [-11.818, -7.534, 14.527], [-4.479, -11.836, 14.57], [-1.383, -1.67, 14.64], [-1.548, -5.105, 14.554], [-11.536, -4.054, 14.497], [-6.99, -11.587, 14.559], [-3.877, -1.338, 14.603], [-4.038, -4.865, 14.605], [-4.217, -8.358, 14.493], [-6.204, 2.431, 14.57], [-6.384, -1.009, 14.651], [-6.562, -4.614, 14.588], [-6.776, -8.092, 14.487], [-8.722, 2.678, 14.608], [-8.897, -0.797, 14.599], [-9.07, -4.363, 14.542], [-9.292, -7.818, 14.499], [-10.44, -5.936, 13.317], [-3.093, -10.252, 13.317], [-9.86, 4.586, 13.317], [-10.053, 1.079, 13.317], [-10.247, -2.428, 13.317], [-5.607, -9.982, 13.317], [-2.513, 0.27, 13.317], [-2.707, -3.238, 13.317], [-2.9, -6.745, 13.317], [-8.12, -9.713, 13.317], [-5.027, 0.54, 13.317], [-5.22, -2.968, 13.317], [-5.413, -6.475, 13.317], [-10.633, -9.443, 13.317], [-7.54, 0.809, 13.317], [-7.733, -2.698, 13.317], [-7.927, -6.205, 13.317], [-9.087, -4.317, 12.018], [-11.6, -4.047, 12.018], [-11.793, -7.554, 12.018], [-8.7, 2.698, 12.018], [-8.893, -0.809, 12.018], [-4.253, -8.364, 12.018], [-4.447, -11.871, 12.018], [-1.353, -1.619, 12.018], [-1.547, -5.126, 12.018], [-6.767, -8.094, 12.018], [-6.96, -11.601, 12.018], [-3.867, -1.349, 12.018], [-4.06, -4.856, 12.018], [-9.28, -7.824, 12.018], [-6.187, 2.428, 12.018], [-6.38, -1.079, 12.018], [-6.573, -4.586, 12.018], [-7.733, -2.698, 10.753], [-10.247, -2.428, 10.753], [-10.44, -5.936, 10.753], [-10.633, -9.443, 10.753], [-7.54, 0.809, 10.753], [-2.9, -6.745, 10.753], [-3.093, -10.252, 10.753], [-9.86, 4.586, 10.753], [-10.053, 1.079, 10.753], [-5.413, -6.475, 10.753], [-5.607, -9.982, 10.753], [-2.513, 0.27, 10.753], [-2.707, -3.238, 10.753], [-7.927, -6.205, 10.753], [-8.12, -9.713, 10.753], [-5.027, 0.54, 10.753], [-5.22, -2.968, 10.753], [-6.38, -1.079, 9.481], [-8.893, -0.809, 9.481], [-9.087, -4.317, 9.481], [-9.28, -7.824, 9.481], [-6.187, 2.428, 9.481], [-1.547, -5.126, 9.481], [-11.6, -4.047, 9.481], [-11.793, -7.554, 9.481], [-8.7, 2.698, 9.481], [-4.06, -4.856, 9.481], [-4.253, -8.364, 9.481], [-4.447, -11.871, 9.481], [-1.353, -1.619, 9.481], [-6.573, -4.586, 9.481], [-6.767, -8.094, 9.481], [-6.96, -11.601, 9.481], [-3.867, -1.349, 9.481], [-5.027, 0.54, 8.17], [-7.54, 0.809, 8.17], [-7.733, -2.698, 8.17], [-7.927, -6.205, 8.17], [-8.12, -9.713, 8.17], [-10.053, 1.079, 8.17], [-10.247, -2.428, 8.17], [-10.44, -5.936, 8.17], [-10.633, -9.443, 8.17], [-2.707, -3.238, 8.17], [-2.9, -6.745, 8.17], [-3.093, -10.252, 8.17], [0.0, 0.0, 8.17], [-5.22, -2.968, 8.17], [-5.413, -6.475, 8.17], [-5.607, -9.982, 8.17], [-2.513, 0.27, 8.17], [-6.96, -11.601, 7.0], [-6.187, 2.428, 7.0], [-6.38, -1.079, 7.0], [-6.573, -4.586, 7.0], [-6.767, -8.094, 7.0], [-8.7, 2.698, 7.0], [-8.893, -0.809, 7.0], [-9.087, -4.317, 7.0], [-9.28, -7.824, 7.0], [-1.353, -1.619, 7.0], [-1.547, -5.126, 7.0], [-11.6, -4.047, 7.0], [-11.793, -7.554, 7.0], [-3.867, -1.349, 7.0], [-4.06, -4.856, 7.0], [-4.253, -8.364, 7.0], [-4.447, -11.871, 7.0]]}, "structure_after_dft": {"cell_A": [[-9.86, 4.587, 0.0], [-3.287, -13.76, 0.0], [0.0, 0.0, 27.251]], "symbols": ["P", "P", "P", "P", "P", "P", "P", "P", "P", "P", "P", "P", "P", "P", "P", "P", "P", "P", "P", "P", "P", "P", "P", "P", "P", "P", "P", "P", "P", "P", "P", "P", "P", "P", "P", "P", "P", "P", "P", "P", "Cu", "Cu", "Cu", "Cu", "Cu", "Cu", "Cu", "Cu", "Cu", "Cu", "Cu", "Cu", "Cu", "Cu", "Cu", "Cu", "Cu", "Cu", "Cu", "Cu", "Cu", "Cu", "Cu", "Cu", "Cu", "Cu", "Cu", "Cu", "Cu", "Cu", "Cu", "Cu", "Cu", "Cu", "Cu", "Cu", "Cu", "Cu", "Cu", "Cu", "Cu", "Cu", "Cu", "Cu", "Cu", "Cu", "Cu", "Cu", "Cu", "Cu", "Cu", "Cu", "Cu", "Cu", "Cu", "Cu", "Cu", "Cu", "Cu", "Cu", "Cu", "Cu", "Cu", "Cu", "Cu", "Cu", "Cu", "Cu", "Cu", "Cu", "Cu", "Cu", "Cu", "Cu", "Cu", "Cu", "Cu", "Cu", "Cu", "Cu", "Cu", "Cu", "Cu", "Cu", "Cu", "Cu", "Cu", "Cu", "Cu", "Cu", "Cu", "Cu", "Cu", "Cu", "Cu", "Cu", "Cu", "Cu", "Cu", "Cu", "Cu", "Cu", "Cu", "Cu", "Cu", "Cu", "Cu", "Cu", "Cu", "Cu", "Cu", "Cu", "Cu", "Cu", "Cu", "Cu", "Cu", "Cu", "Cu", "Cu", "Cu", "Cu", "Cu", "Cu", "Cu", "Cu", "Cu", "Cu", "Cu", "Cu", "Cu", "Cu", "Cu", "Cu", "Cu", "Cu"], "positions_A": [[-23.164, -17.941, 20.154], [-21.555, -16.434, 20.207], [-21.56, -15.589, 18.007], [-23.266, -14.186, 18.113], [-23.245, -13.276, 20.224], [-21.641, -11.8, 19.873], [-21.746, -11.254, 17.697], [-23.181, -9.566, 17.697], [-23.16, -8.792, 19.838], [-21.508, -7.331, 19.896], [-21.451, -6.549, 17.776], [-23.134, -5.08, 17.804], [-19.861, -17.813, 20.193], [-18.252, -16.331, 20.126], [-18.301, -15.504, 17.9], [-19.964, -14.043, 17.915], [-19.926, -13.181, 20.007], [-18.278, -11.724, 19.852], [-18.286, -10.952, 17.685], [-19.739, -9.284, 17.667], [-19.796, -8.708, 19.826], [-18.182, -7.235, 20.14], [-18.153, -6.367, 18.011], [-19.859, -4.958, 17.934], [-16.634, -17.8, 20.177], [-14.983, -16.369, 20.036], [-14.975, -15.638, 17.804], [-16.613, -14.054, 17.822], [-16.656, -13.23, 19.922], [-14.924, -11.875, 19.874], [-14.978, -11.106, 17.755], [-16.608, -9.487, 17.747], [-16.608, -8.759, 19.954], [-14.933, -7.364, 20.098], [-14.958, -6.414, 17.96], [-16.551, -4.856, 17.942], [-13.327, -8.852, 20.024], [-11.708, -7.379, 20.166], [-11.717, -6.51, 17.988], [-13.313, -4.967, 18.018], [-0.067, 0.108, 15.703], [-2.644, 0.386, 15.772], [-2.736, -3.346, 16.112], [-2.717, -6.87, 15.754], [-3.089, -10.197, 15.771], [-5.057, 1.175, 16.408], [-5.235, -2.97, 15.818], [-5.333, -6.597, 15.709], [-5.622, -9.995, 15.775], [-7.619, 1.011, 16.003], [-7.739, -2.773, 15.772], [-7.92, -6.261, 15.765], [-8.115, -9.758, 15.786], [-10.094, 1.021, 15.933], [-10.195, -3.381, 16.545], [-10.448, -5.916, 15.795], [-10.623, -9.386, 15.747], [-11.791, -7.522, 14.533], [-4.476, -11.834, 14.527], [-1.408, -1.671, 14.64], [-1.543, -5.102, 14.53], [-11.531, -4.059, 14.51], [-7.015, -11.598, 14.51], [-3.877, -1.364, 14.554], [-4.017, -4.851, 14.601], [-4.219, -8.391, 14.514], [-6.217, 2.418, 14.526], [-6.386, -0.991, 14.627], [-6.542, -4.618, 14.563], [-6.773, -8.123, 14.53], [-8.748, 2.701, 14.577], [-8.892, -0.796, 14.587], [-9.065, -4.343, 14.513], [-9.276, -7.82, 14.528], [-10.44, -5.936, 13.298], [-3.093, -10.252, 13.298], [-9.86, 4.586, 13.298], [-10.053, 1.079, 13.298], [-10.247, -2.428, 13.298], [-5.607, -9.982, 13.298], [-2.513, 0.27, 13.298], [-2.707, -3.238, 13.298], [-2.9, -6.745, 13.298], [-8.12, -9.713, 13.298], [-5.027, 0.54, 13.298], [-5.22, -2.968, 13.298], [-5.413, -6.475, 13.298], [-10.633, -9.443, 13.298], [-7.54, 0.809, 13.298], [-7.733, -2.698, 13.298], [-7.927, -6.205, 13.298], [-9.087, -4.317, 12.019], [-11.6, -4.047, 12.019], [-11.793, -7.554, 12.019], [-8.7, 2.698, 12.019], [-8.893, -0.809, 12.019], [-4.253, -8.364, 12.019], [-4.447, -11.871, 12.019], [-1.353, -1.619, 12.019], [-1.547, -5.126, 12.019], [-6.767, -8.094, 12.019], [-6.96, -11.601, 12.019], [-3.867, -1.349, 12.019], [-4.06, -4.856, 12.019], [-9.28, -7.824, 12.019], [-6.187, 2.428, 12.019], [-6.38, -1.079, 12.019], [-6.573, -4.586, 12.019], [-7.733, -2.698, 10.755], [-10.247, -2.428, 10.755], [-10.44, -5.936, 10.755], [-10.633, -9.443, 10.755], [-7.54, 0.809, 10.755], [-2.9, -6.745, 10.755], [-3.093, -10.252, 10.755], [-9.86, 4.586, 10.755], [-10.053, 1.079, 10.755], [-5.413, -6.475, 10.755], [-5.607, -9.982, 10.755], [-2.513, 0.27, 10.755], [-2.707, -3.238, 10.755], [-7.927, -6.205, 10.755], [-8.12, -9.713, 10.755], [-5.027, 0.54, 10.755], [-5.22, -2.968, 10.755], [-6.38, -1.079, 9.494], [-8.893, -0.809, 9.494], [-9.087, -4.317, 9.494], [-9.28, -7.824, 9.494], [-6.187, 2.428, 9.494], [-1.547, -5.126, 9.494], [-11.6, -4.047, 9.494], [-11.793, -7.554, 9.494], [-8.7, 2.698, 9.494], [-4.06, -4.856, 9.494], [-4.253, -8.364, 9.494], [-4.447, -11.871, 9.494], [-1.353, -1.619, 9.494], [-6.573, -4.586, 9.494], [-6.767, -8.094, 9.494], [-6.96, -11.601, 9.494], [-3.867, -1.349, 9.494], [-5.027, 0.54, 8.189], [-7.54, 0.809, 8.189], [-7.733, -2.698, 8.189], [-7.927, -6.205, 8.189], [-8.12, -9.713, 8.189], [-10.053, 1.079, 8.189], [-10.247, -2.428, 8.189], [-10.44, -5.936, 8.189], [-10.633, -9.443, 8.189], [-2.707, -3.238, 8.189], [-2.9, -6.745, 8.189], [-3.093, -10.252, 8.189], [0.0, 0.0, 8.189], [-5.22, -2.968, 8.189], [-5.413, -6.475, 8.189], [-5.607, -9.982, 8.189], [-2.513, 0.27, 8.189], [-6.96, -11.601, 7.026], [-6.187, 2.428, 7.026], [-6.38, -1.079, 7.026], [-6.573, -4.586, 7.026], [-6.767, -8.094, 7.026], [-8.7, 2.698, 7.026], [-8.893, -0.809, 7.026], [-9.087, -4.317, 7.026], [-9.28, -7.824, 7.026], [-1.353, -1.619, 7.026], [-1.547, -5.126, 7.026], [-11.6, -4.047, 7.026], [-11.793, -7.554, 7.026], [-3.867, -1.349, 7.026], [-4.06, -4.856, 7.026], [-4.253, -8.364, 7.026], [-4.447, -11.871, 7.026]]}}], "notes_on_the_results": {"notes": ["in the first cell, the contact's top atoms have rearranged, by up to 1.15 Å over the learned potential's relaxation and DFT's, while the slab's underside was held flat, so the barriers and the step in the vacuum level include any change that this makes in the contact", "in the second cell, the contact's top atoms have rearranged, by up to 1.14 Å over the learned potential's relaxation and DFT's, while the slab's underside was held flat, so the barriers and the step in the vacuum level include any change that this makes in the contact", "a bond in the sheet has changed by over 10%, so the barriers only say where the free sheet's edges would lie"]}, "run_times": ["starting structure from the learned potential PET-MAD, 2 runs (159 to 176 atoms): 199 to 203 s each on 16 vCPUs (AMD EPYC).", "r²SCAN+rVV10 relaxation in our DFT code, 2 runs (159 to 176 atoms): 3,209 to 3,439 s each on 60 vCPUs (AMD EPYC).", "r²SCAN+rVV10 single point in our DFT code, 2 runs (159 to 176 atoms): 294 to 475 s each on 60 vCPUs (AMD EPYC).", "r²SCAN+rVV10 single points on the whole and its two parts in our DFT code, 2 runs (159 to 176 atoms): 532 to 561 s each on 60 vCPUs (AMD EPYC).", "single point in r²SCAN+rVV10, in our DFT code (119 atoms): 287 s on 16 vCPUs (Intel Xeon).", "single point in r²SCAN+rVV10, in our DFT code (136 atoms): 85 s on 32 vCPUs (AMD EPYC)."]}